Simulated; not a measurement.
{"subject": "Segregation of Mo in place of Si to the (011) twin boundary of TiSi2 (C54)", "series": ["Guests in place of Si at the (011) twin boundary of TiSi2 (C54), in which the guest changes", "Mo in place of Si at the grain boundaries of TiSi2 (C54), in which the boundary changes"], "method": "Plane-wave PAW r²SCAN, at a cutoff of 450 eV, with no spin–orbit coupling, zero-point energy or entropy. The periodic cell has 192 sites and one guest for every 1.13 nm² of the boundary, 11.2 Å from its images. Its size is fixed, and its second boundary, whose atoms are held, is 12.0 Å away. The learned potential PET-MAD proposed forms at the boundary from 24 starts. r²SCAN relaxed 3 of those forms, mostly the likeliest to be lowest. The perfect crystal, in a cell of 96 sites, was searched likewise. Throughout, the perfect crystal included, the guest replaces one Si atom. It may prefer another sort of site, which isn't compared here. A guest beside a vacancy wasn't tried, and a large one may lie lower there. Relaxations ran to 0.015 eV/Å, looser than the program's default, on 4 k-points with a Gaussian smearing of 0.25 eV. Each energy is a single point on 22 k-points, at a smearing of 0.15 eV, with a search for lower electronic states, extrapolated to no smearing. In those the program solves a few k-points and interpolates to the rest, which isn't its default, and the search's trials take a coarser mesh. The other cells' meshes are about as dense. The other methods are such single points on r²SCAN's lowest structures, scaled to their own volume of TiSi2: PBEsol (330 eV, lengths × 0.996) and RPBE (330 eV, lengths × 1.0114). Neighbours are an element's atoms up to 1.25 times as far as its nearest. A segregation energy is a form's energy less that of the guest's lowest form in the perfect crystal, so a negative one means that the boundary binds it. Whether the guest would dissolve or precipitate isn't tested.", "known_errors": "In our tests on 6 cases in conducting compounds, twice the area moved the lowest segregation energy by 0.03 eV on average (3% of the mean size, and at most 0.05 eV), and the change in the work of separation by 0.02 eV on average (2% of the mean size, and at most 0.03 eV). Harder searches on other potentials found a form over 0.05 eV lower, in the bulk or at the boundary, in 1 of 20 random cases, and on the faces in 1 of 20. The wider cells were of NiAl, RuAl and TiN, the searches were in those, ZrN and TaN, and neither had a silicide or an antisite.", "lab_check": "Too few measurements could be compared to pass or fail our segregation energies in conducting compounds. Against the only one, a loosely measured free energy in NiAl, r²SCAN bound the guest too strongly, by 438% of the measured size.", "clean_boundary": {"method": "r²SCAN", "crystal": "C54", "disorientation_deg": 88.03, "energy_J_m2": 0.273, "excess_volume_A": 0.12, "work_of_separation_J_m2": 3.71, "roomiest_hole_radius_A": 2.19, "roomiest_hole_radius_in_the_bulk_A": 1.74, "repeat_in_coincidence_cells": 1, "found_by": "A search of 1,394 trials on interatomic potentials, ranked by the learned PET-MAD, varied the grains' slide, the boundary's number of atoms and its repeat, at the crystal's composition. r²SCAN relaxed the lowest candidates, and this is the lowest of those that ended soundly, or the simplest that ties with it."}, "in_the_perfect_crystal": [{"form": "in place of Si", "r²SCAN": {"site_without_the_guest": {"neighbours": "5 Si at a mean 2.66 Å and 5 Ti at a mean 2.67 Å", "Voronoi_volume_A3": 13.9}, "guest_to_neighbours_A": {"Ti": [2.56, 2.57, 2.62, 2.86, 2.86], "Si": [2.61, 2.61, 2.67, 2.67, 2.79, 2.98, 2.98]}, "guest_Voronoi_volume_A3": 14.0, "largest_move_of_the_host_A": 0.13, "guest_Bader_charge_e": -0.16}}], "at_the_boundary": [{"form": "in place of Si, 1.1 Å from the plane", "such_places_per_nm2": 14.13, "r²SCAN": {"site_without_the_guest": {"neighbours": "4 Si at a mean 2.55 Å and 5 Ti at a mean 2.67 Å", "Voronoi_volume_A3": 14.1}, "guest_to_neighbours_A": {"Si": [2.45, 2.57, 2.59, 2.64, 2.84, 3.01], "Ti": [2.55, 2.57, 2.62, 2.91, 2.94]}, "guest_Voronoi_volume_A3": 14.3, "largest_move_of_the_host_A": 0.16, "guest_Bader_charge_e": -0.16, "segregation_energy_eV": -0.36}}, {"form": "in place of Si, 2.0 Å from the plane", "such_places_per_nm2": 14.13, "r²SCAN": {"site_without_the_guest": {"neighbours": "5 Si at a mean 2.63 Å and 5 Ti at a mean 2.69 Å", "Voronoi_volume_A3": 14.1}, "guest_to_neighbours_A": {"Si": [2.57, 2.59, 2.62, 2.66, 2.74, 3.02], "Ti": [2.6, 2.65, 2.66, 2.79, 2.84]}, "guest_Voronoi_volume_A3": 14.2, "largest_move_of_the_host_A": 0.09, "guest_Bader_charge_e": -0.22, "segregation_energy_eV": -0.06}}], "lowest_form": {"segregation_energy_eV": {"r²SCAN": -0.36, "PBEsol": -0.36, "RPBE": -0.37}, "agreement": "The methods agree on the sign. In r²SCAN, PBEsol and RPBE the boundary binds the guest. They span 0.01 eV, or 3% of the largest."}, "cohesion": {"method": "The cell is parted at the weakest cut that was found for the clean boundary (others may be as weak) by 13 Å of vacuum, with a dipole correction, and relaxed. The change in the work of separation is the guest's energy on the faces less that in its lowest form at the boundary (Rice and Wang's measure), so a positive one strengthens it and a negative one embrittles it. This is ideal brittle parting, with no plasticity, and it matters only as far as the guest gathers there. r²SCAN relaxed 3 of the potential's forms on the faces.", "lab_check": "Too few measurements could be compared to pass or fail our changes to cohesion in conducting compounds. r²SCAN had the right sign for 0 of 2 guests that mechanical tests find to strengthen NiAl's boundaries, or for 2 of 2 with the guest left where the cut finds it. No other compound was checked.", "doubts": ["Some of these results are doubtful; see the notes after them."], "with_the_guest_in_its_lowest_form_on_or_just_under_either_face": {"form": "in place of Si, 2.5 Å beneath the outermost plane of a face", "r²SCAN": {"site_without_the_guest": {"neighbours": "4 Si at a mean 2.57 Å and 5 Ti at a mean 2.65 Å", "Voronoi_volume_A3": 13.6}, "guest_off_that_site_A": 0.32, "guest_to_neighbours_A": {"Si": [2.51, 2.6, 2.62, 2.62, 2.68, 2.88, 2.93], "Ti": [2.54, 2.56, 2.62, 2.9, 3.05]}, "guest_Voronoi_volume_A3": 13.6, "largest_move_of_the_host_A": 1.02, "guest_Bader_charge_e": -0.19, "change_in_work_function_eV": 0.04}, "at_this_coverage": {"r²SCAN": {"J_m2": -0.06, "percent_of_the_clean_work": -1.6}}}, "with_the_guest_left_where_that_cut_finds_it": "the same form", "notes_on_the_results": {"doubts": ["Relaxed again without the guest, the host of the lowest form on the faces ends in another form, 0.18 eV below the clean parted cell in r²SCAN. The guest's energies there count from that host. If it takes that form only once the guest has gone, they're too high by as much."]}}, "structure": {"about": "The lowest form at the boundary, relaxed in r²SCAN, in Å, from the guest outwards. The boundary is normal to z.", "cell": [[9.558, 5.923, 0.0], [-9.558, 5.923, 0.0], [0.0, 0.0, 23.911]], "atoms": "Mo 0.00 0.00 0.00; Si -0.05 0.17 2.45; Ti -1.31 1.31 -1.76; Si 1.10 2.22 -0.66; Ti -0.06 -1.82 -1.81; Si 2.35 -0.87 -0.66; Ti 1.12 -1.92 1.40; Si -2.43 -0.77 -0.69; Si 1.07 0.32 -2.61; Ti 2.33 1.11 1.34; Ti -2.38 1.08 1.34; Si -1.20 -2.75 0.20; Si -1.20 3.08 0.18; Si -1.26 -2.80 2.51; Si 1.15 -3.80 -0.66; Si -1.30 -0.71 -3.76; Ti 3.50 1.23 -1.70; Si 1.13 2.17 3.35; Si 2.34 -0.79 3.36; Si -1.26 3.13 2.49; Si -2.43 -0.80 3.34; Si -3.64 2.17 -0.67; Ti -3.68 -1.87 1.34; Si -0.06 2.29 -3.72; Si 2.34 -2.65 -2.65; Ti 1.10 4.08 1.35; Si -2.49 -2.65 -2.65; Si -3.65 0.31 -2.66; Si 3.53 -2.84 0.20; Ti -0.06 4.24 -1.71; Si 3.49 3.13 0.17; Ti -1.26 1.24 4.36; Ti -0.03 -1.73 4.38; Si 4.72 0.17 0.19; Si 2.29 3.27 -2.64; Si -4.80 0.17 0.18; Si -2.47 3.33 -2.67; Ti 1.12 -1.62 -4.64; Ti -1.27 -4.66 -1.69; Si 3.53 -2.81 2.51; Si 3.52 -0.71 -3.71; Si 1.14 -3.78 3.37; Si -0.07 -3.70 -3.74; Ti 4.71 -1.71 -1.68; Si 3.51 3.12 2.49; Ti 2.31 1.34 -4.62; Si 4.73 0.16 2.50; Si -3.64 2.16 3.34; Ti -4.82 -1.72 -1.69; Si -4.82 0.16 2.49; Ti -2.46 1.36 -4.66; Si 1.15 0.31 5.32; Si -0.06 0.43 -5.61; Ti 3.52 1.24 4.37; Si -0.06 -5.76 0.19; Ti -0.04 4.21 4.37; Ti -3.66 -1.63 -4.66; Si -0.05 -5.75 2.50; Si -1.27 -2.54 -5.62; Ti 5.88 -1.86 1.34; Si 5.90 2.16 -0.66; Ti -6.03 1.23 -1.70; Si 2.34 -2.65 5.32; Si 4.71 2.26 -3.69; Si -2.45 -2.65 5.32; Si -3.63 0.30 5.32; Ti 1.14 4.31 -4.66; Si 5.92 0.32 -2.64; Si -4.84 2.27 -3.70; Si -1.25 -0.70 6.36; Ti -1.26 -4.69 4.38; Si 2.33 3.27 5.32; Ti 4.74 -1.72 4.37; Si -1.27 3.39 -5.62; Si -2.45 3.27 5.32; Ti -4.82 -1.72 4.36; Si -0.05 2.26 6.36; Si 2.31 -0.59 -6.64; Si 3.51 -2.54 -5.60; Si -2.46 -0.59 -6.65; Si 5.91 2.16 3.33; Si -6.04 -0.71 -3.70; Si 1.14 2.37 -6.65; Si 7.12 -0.80 -0.65; Si -7.23 -0.79 -0.66; Si 3.53 -0.70 6.37; Si 4.71 0.43 -5.61; Si -0.05 -3.66 6.37; Ti 7.15 1.12 1.33; Ti -7.18 1.08 1.36; Si -4.84 0.42 -5.60; Si 3.51 3.38 -5.60; Ti -6.03 1.23 4.37; Ti 1.14 -1.63 7.32; Si 1.14 -3.55 -6.65; Ti 5.91 -1.61 -4.66; Ti -0.05 -1.52 -7.60; Ti 2.34 1.34 7.32; Ti -2.44 1.34 7.31; Ti -1.27 1.44 -7.60; Si -0.06 -5.51 -5.63; Si 7.12 -0.80 3.33; Si -3.64 2.37 -6.66; Si 5.93 0.31 5.32; Si -7.22 -0.80 3.35; Si 4.73 2.26 6.37; Si -0.05 0.42 8.27; Si -4.83 2.25 6.36; Ti -3.64 -1.63 7.32; Si -3.64 -3.56 -6.66; Ti 3.50 1.43 -7.60; Ti 1.14 4.30 7.32; Ti 7.09 1.34 -4.66; Ti -7.23 1.34 -4.66; Si 1.13 0.51 -8.63; Si -1.25 -2.54 8.27; Ti -0.05 4.40 -7.60; Si -6.03 -0.71 6.36; Si -8.41 0.32 -2.66; Ti -1.27 -4.49 -7.61; Si -1.25 3.38 8.27; Ti 4.73 -1.52 -7.60; Si 8.30 -0.68 -3.71; Ti -4.83 -1.52 -7.60; Si 2.34 -2.45 -8.63; Si -2.44 -2.45 -8.63; Si 3.53 -2.54 8.27; Si -3.65 0.51 -8.63; Si 4.73 0.42 8.27; Ti 5.92 -1.63 7.32; Si -1.27 -0.45 -9.47; Si -4.83 0.42 8.27; Si 2.34 3.47 -8.63; Si 3.52 3.38 8.27; Si 2.33 -0.59 9.31; Si -2.44 3.47 -8.63; Si -2.45 -0.59 9.31; Si 1.14 2.37 9.31; Si 7.10 -0.59 -6.66; Si -0.05 2.51 -9.47; Ti -6.05 1.44 -7.60; Si -7.24 -0.59 -6.65; Si -0.05 -5.51 8.27; Si -8.41 0.30 5.33; Si 1.14 -3.55 9.31; Si -0.05 -3.41 -9.47; Si 3.51 -0.45 -9.47; Si -3.63 2.37 9.31; Ti 7.11 1.34 7.31; Ti -7.22 1.34 7.32; Ti -0.04 -1.52 10.26; Ti -1.27 1.44 10.26; Si 5.91 0.51 -8.63; Si 8.30 -0.70 6.36; Si -3.63 -3.55 9.31; Ti 1.09 -1.39 -10.63; Si 4.73 2.51 -9.47; Si -4.83 2.51 -9.47; Ti 3.51 1.44 10.26; Ti 2.37 1.58 -10.63; Ti -2.41 1.58 -10.63; Ti -0.04 4.40 10.26; Si -6.05 -0.45 -9.47; Ti -1.27 -4.49 10.26; Ti -3.68 -1.39 -10.63; Si 1.13 0.51 11.29; Ti 4.74 -1.52 10.26; Ti -4.82 -1.52 10.26; Ti 1.09 4.54 -10.63; Ti 2.37 -4.35 -10.63; Si 7.10 -0.59 9.31; Ti -2.41 -4.35 -10.63; Si 2.34 -2.45 11.29; Si -7.23 -0.60 9.31; Si -2.44 -2.45 11.29; Si -1.27 -0.45 -11.78; Si -3.65 0.51 11.29; Ti -6.04 1.44 10.26; Si 2.34 3.47 11.29; Si -0.05 2.51 -11.78; Si -2.44 3.47 11.29; Si -8.43 0.51 -8.63; Ti 5.87 -1.39 -10.63; Si -0.05 -3.41 -11.78; Si 3.51 -0.45 -11.78; Si 8.29 -0.45 -9.47; Si 5.91 0.51 11.29; Si 4.73 2.51 -11.78; Si -4.83 2.51 -11.78; Si -6.05 -0.45 -11.78; Si -8.43 0.51 11.29; Si 8.29 -0.45 -11.78"}, "run_times": ["relaxations with the learned potential PET-MAD, which propose the guest's sites, 3 runs (96 to 192 atoms): 47 to 341 s each on 16 vCPUs (AMD EPYC).", "r²SCAN relaxation, 7 runs (96 to 192 atoms): 79 to 414 s each on 8 vCPUs (AMD EPYC).", "r²SCAN single point, with a search for lower electronic states, in the DFT code, 2 runs (96 atoms): 330 to 421 s each on 8 vCPUs (AMD EPYC).", "PBEsol stresses of the perfect crystal, for its lattice, in the DFT code (6 atoms): 76 s on 16 vCPUs (AMD EPYC).", "PBEsol single point, with a search for lower electronic states, in the DFT code, 2 runs (96 atoms): 173 s each on 8 vCPUs (AMD EPYC).", "RPBE stresses of the perfect crystal, for its lattice, in the DFT code (6 atoms): 59 s on 16 vCPUs (AMD EPYC).", "RPBE single point, with a search for lower electronic states, in the DFT code, 2 runs (96 atoms): 154 to 223 s each on 8 vCPUs (AMD EPYC).", "r²SCAN single point, with a search for lower electronic states, in the DFT code, 6 runs (192 atoms): 39 to 84 s each on one H200.", "PBEsol single point, with a search for lower electronic states, in the DFT code, 4 runs (192 atoms): 22 to 25 s each on one H200.", "PBEsol single point, with a search for lower electronic states, in the DFT code (192 atoms): 28 s on one H100.", "RPBE single point, with a search for lower electronic states, in the DFT code, 5 runs (192 atoms): 20 to 26 s each on one H200.", "r²SCAN relaxation (192 atoms): 16 s on one H100.", "r²SCAN relaxation, 5 runs (192 atoms): 17 to 28 s each on one H200."]}